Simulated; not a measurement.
{"formula": "SnSb", "space_group": "Cmcm", "property": "plasma frequency and Fermi velocity", "method": {"name": "r²SCAN+rVV10", "program": "The DFT code and BoltzTraP2 26.3.1", "known_error": "In our tests on 28 metals, its plasma frequencies missed the measured ones by 13% in the median and were mostly too high, most of all in the magnets Fe and FeSn, at 1.7 and 2.6 times the measured."}, "notes": ["BoltzTraP2 interpolated the bands from 5376 irreducible k-points. The sums over the Fermi surface are at 300 K, without spin–orbit coupling. The plasma frequency is Drude's, unscreened. All electrons are taken to have one mean free path λ, which isn't calculated. Correlations that make electrons heavier are left out."], "caution": "The crystal's structure or ground state is in some doubt; see the notes after the results.", "values": {"plasma_frequency_eV": 7.07, "rms_fermi_velocity_1e5_m_per_s": 12.6, "resistivity_times_mean_free_path_1e-16_ohm_m2": 13.1, "lowest_plasma_frequency_eV": 2.58, "highest_plasma_frequency_eV": 8.99, "resistivity_times_mean_free_path_along_best_axis_1e-16_ohm_m2": 9.17, "resistivity_times_mean_free_path_along_worst_axis_1e-16_ohm_m2": 66.9}, "structure": {"cell": {"a": 5.98, "b": 6.683, "c": 5.96}, "sites": [["Sn", "4c", 0, 0.0371, 0.25], ["Sb", "4c", 0, 0.4675, 0.25]], "relaxed_in": "r²SCAN+rVV10", "starting_structure": "a calculated one from the Alexandria database"}, "ground_state": {"method": "r²SCAN+rVV10", "program": "dft", "energy_above_hull_meV_per_atom": 25, "magnetic_order": "none"}, "notes_on_the_results": {"notes": ["The plasma frequency is 8.99 eV along c, 7.90 along a and 2.58 along b, with a root mean square of 7.07. On their own k-mesh, these sums have 0.36 states per eV and atom at the Fermi level.", "The resistivity times λ is 9.17 × 10⁻¹⁶ Ω m² along c, 9.52 along a and 66.9 along b, with a harmonic mean of 13.1.", "The remaining notes are on the crystal's structure and ground state.", "The crystal lies 25 meV per atom above another structure of this formula, one built by analogy with a form of GeAs, in space group C2/m.", "Another structure of this formula, one from the Materials Project in space group Fm-3m, lies 19 meV per atom below the crystal."]}, "run_times": {"this_property": ["r²SCAN+rVV10 single point with band energies (4 atoms, 392 k-points, bands at 123 k-points): 14 s on 4 vCPUs (Intel Xeon).", "r²SCAN+rVV10 single point with band energies, 9 runs (4 atoms, 392 k-points): from 6 s (bands at 288 k-points) to 13 s (bands at 320 k-points) on 16 vCPUs, summing to 86 s.", "BoltzTraP2, band interpolation and Boltzmann transport, 4 runs (4 atoms, 4 bands): from 7 s (123 irreducible k-points) to 34 s (1,988 irreducible k-points) on 4 vCPUs (AMD EPYC), summing to 60 s.", "BoltzTraP2, band interpolation and Boltzmann transport (4 atoms, 4 bands, 5,376 irreducible k-points): 91 s on 32 vCPUs (Intel Xeon).", "Together these used 76 vCPU-minutes."]}}